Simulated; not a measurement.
{"material": "amorphous Lu₂Ti₂O₇ on GaN", "family": "amorphous insulators on GaN and silicon carbide", "design": {"channel": "GaN", "host": "Lu", "guest": "Ti", "share": 0.5, "nitrogen": 0}, "what": "one cell of amorphous Lu₂Ti₂O₇", "formula": "Lu18Ti18O63", "method": "Quenched from the melt with the learned potential PET-MAD, which also gave the vibrations, and relaxed with its cell in r²SCAN (our DFT code). The gap with vibrations is from one snapshot, so its difference from the gap at rest is noisy. A gap is at Γ. It passes over one filled level for every 20 anions, and up to as many empty ones that are spread over fewer than ten atoms. The optical permittivity is from r²SCAN in VASP.", "check_against_measurements": {"summary": "Barriers for holes were compared with 18 photoemission values from three groups, mostly of simple oxides on GaN. A change of insulator within one group's values was 0.63 eV off, against 1.03 eV for predicting no change, but among the metal oxides alone it was hardly better than predicting no change. Barriers for electrons failed the same check (1.6 eV off, no better than no change), and oxynitrides, the interface's own dipole and the other properties are unchecked.", "properties": {"barrier for holes": {"bar": "missed, with an error in a change of 0.63 eV, where 0.5 was allowed and predicting no change gives 1.03", "least_change_taken_as_resolved": "0.65 eV"}}, "failed": {"barrier for electrons": "an error in a change of 1.63 eV, against a bar of 0.50 and 1.60 for predicting no change"}}, "known_limit": "Against 12 measured cases on GaN and SiC, ten of this method's conduction edges were within about 0.8 eV, as often high as low. MgO's was about 3 eV too low, and that of an oxide of Al and Ti 1.5 eV too high. So a change in the barrier for electrons between insulators was no better than predicting none.", "caveats": ["By our own rule, a cell is partly crystallised if its cations' strongest Bragg peak is over half a perfect crystal's. Glassy ones have 0.15 to 0.4 of it, and some lie between.", "The hybrid's gaps of these glasses can miss those of real films by about 2 eV either way. Silica's is 9.9 eV against a measured 8.9 (Afanas'ev and Stesmans, 2000), and MgO's barriers on GaN are 2.3 eV for holes and 0.1 for electrons, against a measured 1.2 and 2.8 (Supardan and colleagues, 2019)."], "quench_ps": 14.4, "partly_crystallised": false, "density_g_cm3": 6.289, "optical_permittivity_zz": 4.06, "gap_ev": {"r2scan": 3.576, "hse06": 4.901, "dielectric_dependent_pbe0": 5.634, "dielectric_dependent_pbe0_with_vibrations": 5.508}, "cations": {"Lu": {"anions_around": 6.722, "median_bond_angstrom": 2.248}, "Ti": {"anions_around": 5.278, "median_bond_angstrom": 1.913}}, "largest_force_left_ev_angstrom": 0.047, "structure_from_learned_potential": {"lattice_angstrom": [[11.01, 0.0, 0.0], [0.0, 11.01, 0.0], [0.0, 0.0, 11.01]], "sites_fractional": [["Ti", 0.2905, 0.3947, 0.4676], ["Ti", 0.7, 0.5506, 0.6461], ["O", 0.4754, 0.1462, 0.834], ["Lu", 0.5364, 0.3398, 0.1397], ["Lu", 0.4105, 0.101, 0.4115], ["O", 0.5835, 0.9965, 0.3725], ["Ti", 0.3321, 0.2417, 0.8213], ["Lu", 0.5663, 0.3737, 0.4392], ["O", 0.8513, 0.2583, 0.894], ["O", 0.8359, 0.0417, 0.1506], ["Ti", 0.0968, 0.7925, 0.102], ["O", 0.4791, 0.5261, 0.1027], ["O", 0.2802, 0.5098, 0.5809], ["Lu", 0.7078, 0.8068, 0.7588], ["O", 0.5592, 0.5284, 0.5598], ["O", 0.0054, 0.9419, 0.0304], ["O", 0.5783, 0.7866, 0.5759], ["Ti", 0.5313, 0.7587, 0.1223], ["O", 0.7085, 0.2498, 0.0921], ["O", 0.6339, 0.625, 0.7835], ["Lu", 0.0206, 0.842, 0.8529], ["Ti", 0.588, 0.0642, 0.7173], ["O", 0.7728, 0.8565, 0.4161], ["O", 0.6806, 0.0845, 0.9191], ["O", 0.9672, 0.2618, 0.6365], ["O", 0.2492, 0.9634, 0.4336], ["O", 0.7643, 0.3884, 0.5443], ["O", 0.3883, 0.4645, 0.3518], ["Lu", 0.8205, 0.84, 0.0949], ["O", 0.9629, 0.8449, 0.2379], ["Ti", 0.9984, 0.654, 0.6524], ["O", 0.8096, 0.6509, 0.5819], ["Lu", 0.3145, 0.5596, 0.1951], ["O", 0.2614, 0.5115, 0.9731], ["Lu", 0.923, 0.7452, 0.4069], ["Ti", 0.8154, 0.3114, 0.6886], ["Ti", 0.0878, 0.1878, 0.7357], ["Ti", 0.6799, 0.2513, 0.9138], ["O", 0.5074, 0.0566, 0.5844], ["Lu", 0.4188, 0.6719, 0.5813], ["O", 0.0214, 0.4241, 0.9988], ["O", 0.1869, 0.7104, 0.2133], ["Ti", 0.5142, 0.0188, 0.9649], ["Ti", 0.1116, 0.2492, 0.2876], ["Lu", 0.6429, 0.0813, 0.2106], ["Ti", 0.0044, 0.0192, 0.205], ["O", 0.2798, 0.7402, 0.446], ["O", 0.0246, 0.5898, 0.4995], ["O", 0.6038, 0.9144, 0.0922], ["O", 0.9627, 0.7086, 0.0244], ["O", 0.8007, 0.4862, 0.0672], ["O", 0.2997, 0.247, 0.9924], ["O", 0.5693, 0.3671, 0.9417], ["O", 0.8645, 0.5734, 0.3187], ["O", 0.7217, 0.9741, 0.6521], ["O", 0.6809, 0.2214, 0.7235], ["Ti", 0.7482, 0.5507, 0.2081], ["Lu", 0.9439, 0.4276, 0.4434], ["O", 0.1494, 0.3082, 0.8339], ["O", 0.3224, 0.855, 0.657], ["Ti", 0.2876, 0.855, 0.2965], ["O", 0.2693, 0.1911, 0.2896], ["O", 0.5469, 0.2255, 0.3095], ["O", 0.1697, 0.9399, 0.1892], ["O", 0.1306, 0.3461, 0.4319], ["O", 0.5434, 0.9182, 0.8158], ["O", 0.3766, 0.3898, 0.787], ["O", 0.7831, 0.45, 0.7706], ["O", 0.2407, 0.1519, 0.6966], ["O", 0.021, 0.5136, 0.7402], ["O", 0.0206, 0.0481, 0.8023], ["O", 0.4015, 0.2819, 0.5098], ["O", 0.4182, 0.7376, 0.2391], ["O", 0.4942, 0.1362, 0.087], ["O", 0.4726, 0.7313, 0.9763], ["O", 0.6467, 0.4441, 0.2758], ["O", 0.1835, 0.7947, 0.9614], ["Lu", 0.9064, 0.5491, 0.9053], ["Lu", 0.2891, 0.09, 0.119], ["O", 0.6897, 0.7016, 0.157], ["O", 0.3756, 0.64, 0.7699], ["O", 0.9485, 0.3296, 0.2797], ["O", 0.066, 0.1746, 0.1197], ["Lu", 0.2182, 0.5197, 0.766], ["O", 0.1929, 0.3944, 0.1809], ["Lu", 0.3442, 0.8177, 0.8457], ["Lu", 0.8795, 0.0651, 0.9401], ["Ti", 0.6506, 0.9141, 0.5001], ["Lu", 0.4819, 0.5381, 0.9019], ["O", 0.3579, 0.9731, 0.9723], ["O", 0.8939, 0.713, 0.7811], ["O", 0.3886, 0.9724, 0.2473], ["O", 0.0332, 0.8241, 0.5515], ["Lu", 0.8971, 0.3138, 0.0993], ["O", 0.1352, 0.7188, 0.7323], ["O", 0.0331, 0.103, 0.3395], ["Ti", 0.18, 0.3764, 0.0169], ["Ti", 0.2033, 0.8485, 0.5464], ["O", 0.8138, 0.8871, 0.9055]]}, "structure_after_r2scan": {"lattice_angstrom": [[10.762, -0.259, 0.004], [-0.259, 11.223, 0.129], [0.004, 0.129, 10.978]], "sites_fractional": [["Ti", 0.3033, 0.3903, 0.4394], ["Ti", 0.7178, 0.5559, 0.6361], ["O", 0.4775, 0.1533, 0.8442], ["Lu", 0.5233, 0.3471, 0.1603], ["Lu", 0.4097, 0.1063, 0.4186], ["O", 0.5961, 0.9989, 0.3932], ["Ti", 0.3331, 0.2358, 0.8174], ["Lu", 0.5947, 0.36, 0.4536], ["O", 0.8296, 0.2665, 0.8945], ["O", 0.8188, 0.0304, 0.1576], ["Ti", 0.0859, 0.7838, 0.1125], ["O", 0.4887, 0.5533, 0.0998], ["O", 0.308, 0.5094, 0.5442], ["Lu", 0.6902, 0.8121, 0.7715], ["O", 0.5805, 0.5306, 0.5388], ["O", 0.0136, 0.9583, 0.0352], ["O", 0.6156, 0.7803, 0.5802], ["Ti", 0.5189, 0.7215, 0.1063], ["O", 0.6988, 0.2485, 0.1006], ["O", 0.6303, 0.617, 0.7681], ["Lu", 0.0122, 0.8578, 0.862], ["Ti", 0.5853, 0.0745, 0.7229], ["O", 0.817, 0.8834, 0.4417], ["O", 0.6737, 0.0808, 0.9274], ["O", 0.9576, 0.2673, 0.6354], ["O", 0.2546, 0.9665, 0.443], ["O", 0.7676, 0.3891, 0.5561], ["O", 0.3851, 0.4423, 0.3009], ["Lu", 0.7983, 0.843, 0.0947], ["O", 0.9481, 0.8441, 0.2306], ["Ti", 0.0102, 0.6712, 0.6575], ["O", 0.8474, 0.6368, 0.5602], ["Lu", 0.2882, 0.5543, 0.1713], ["O", 0.273, 0.4938, 0.9779], ["Lu", 0.9236, 0.743, 0.3969], ["Ti", 0.8176, 0.3173, 0.7179], ["Ti", 0.0815, 0.1889, 0.7256], ["Ti", 0.6468, 0.2432, 0.9288], ["O", 0.4973, 0.0786, 0.5951], ["Lu", 0.4395, 0.6675, 0.5765], ["O", 0.0123, 0.4215, 0.9872], ["O", 0.1397, 0.6705, 0.212], ["Ti", 0.5099, 0.9972, 0.9705], ["Ti", 0.1028, 0.2433, 0.285], ["Lu", 0.6256, 0.0731, 0.2142], ["Ti", 0.9894, 0.0146, 0.2009], ["O", 0.3142, 0.7511, 0.4373], ["O", 0.0573, 0.5273, 0.5896], ["O", 0.5914, 0.8998, 0.0903], ["O", 0.9382, 0.7228, 0.0257], ["O", 0.8012, 0.4965, 0.0768], ["O", 0.275, 0.2304, 0.9816], ["O", 0.5498, 0.368, 0.9593], ["O", 0.8801, 0.5667, 0.3268], ["O", 0.7213, 0.9871, 0.6646], ["O", 0.6659, 0.2385, 0.7315], ["Ti", 0.7544, 0.5559, 0.2183], ["Lu", 0.9521, 0.4202, 0.4618], ["O", 0.1379, 0.3149, 0.8159], ["O", 0.3672, 0.8378, 0.6442], ["Ti", 0.3023, 0.8617, 0.3007], ["O", 0.2668, 0.1891, 0.278], ["O", 0.5515, 0.2215, 0.3143], ["O", 0.1758, 0.9217, 0.2008], ["O", 0.1365, 0.3356, 0.43], ["O", 0.5314, 0.9266, 0.8137], ["O", 0.3781, 0.3836, 0.7741], ["O", 0.8141, 0.4719, 0.7649], ["O", 0.2404, 0.152, 0.696], ["O", 0.0765, 0.6037, 0.8014], ["O", 0.0075, 0.0645, 0.807], ["O", 0.4094, 0.2866, 0.5016], ["O", 0.3835, 0.7431, 0.1981], ["O", 0.4868, 0.1291, 0.0809], ["O", 0.4841, 0.7289, 0.9454], ["O", 0.65, 0.4424, 0.2827], ["O", 0.1713, 0.7837, 0.9704], ["Lu", 0.9149, 0.5672, 0.914], ["Lu", 0.2884, 0.0807, 0.1142], ["O", 0.6839, 0.701, 0.1809], ["O", 0.3536, 0.6276, 0.7567], ["O", 0.9411, 0.3233, 0.2948], ["O", 0.0296, 0.1785, 0.1157], ["Lu", 0.2105, 0.4907, 0.722], ["O", 0.171, 0.3819, 0.1698], ["Lu", 0.3247, 0.8071, 0.8349], ["Lu", 0.8749, 0.0805, 0.9525], ["Ti", 0.6795, 0.9211, 0.5106], ["Lu", 0.4713, 0.5336, 0.8896], ["O", 0.3453, 0.9612, 0.969], ["O", 0.8858, 0.7294, 0.7672], ["O", 0.4068, 0.9825, 0.2557], ["O", 0.072, 0.7598, 0.5139], ["Lu", 0.8863, 0.3251, 0.1114], ["O", 0.1394, 0.8258, 0.7156], ["O", 0.0338, 0.0942, 0.3351], ["Ti", 0.1684, 0.3651, 0.005], ["Ti", 0.2282, 0.8464, 0.555], ["O", 0.8099, 0.8988, 0.9079]]}, "run_times": ["r²SCAN and HSE06 on the channel's crystal in our DFT code (4 atoms): 11 s on 16 vCPUs (Intel Xeon).", "melt, quench and vibrations of the glass with PET-MAD, 6 runs (99 atoms): 844 to 4,492 s each on 4 vCPUs (AMD EPYC, Intel Xeon).", "r²SCAN relaxation of the glass in our DFT code, 6 runs (99 atoms): 146 to 550 s each on 16 vCPUs (AMD EPYC, Intel Xeon).", "levels of the glass in our DFT code, once with HSE06 and twice with dielectric-dependent PBE0, 6 runs (99 atoms): 419 to 1,345 s each on 16 vCPUs (AMD EPYC, Intel Xeon).", "melt and quench of the insulator on the channel with PET-MAD, 10 runs (287 atoms): 708 to 1,619 s each on 16 vCPUs (AMD EPYC, Intel Xeon).", "r²SCAN relaxation of the stack in our DFT code, 10 runs (377 atoms): 442 to 750 s each on 16 vCPUs (AMD EPYC, Intel Xeon)."]}